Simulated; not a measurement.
{"formula": "AgAuIn4", "space_group": "P4/mmm", "property": "plasma frequency and Fermi velocity", "method": {"name": "r²SCAN", "program": "The DFT code and BoltzTraP2 26.3.1", "known_error": "In our tests on 28 metals, its plasma frequencies missed the measured ones by 13% in the median and were mostly too high, most of all in the magnets Fe and FeSn, at 1.7 and 2.6 times the measured."}, "notes": ["BoltzTraP2 interpolated the bands from 356 irreducible k-points. The sums over the Fermi surface are at 300 K, without spin–orbit coupling. The plasma frequency is Drude's, unscreened. All electrons are taken to have one mean free path λ, which isn't calculated. Correlations that make electrons heavier are left out."], "values": {"plasma_frequency_eV": 7.5, "rms_fermi_velocity_1e5_m_per_s": 12.4, "resistivity_times_mean_free_path_1e-16_ohm_m2": 11.5, "lowest_plasma_frequency_eV": 7.49, "highest_plasma_frequency_eV": 7.52, "resistivity_times_mean_free_path_along_best_axis_1e-16_ohm_m2": 11.3, "resistivity_times_mean_free_path_along_worst_axis_1e-16_ohm_m2": 11.8}, "structure": {"cell": {"a": 4.67, "c": 6.569}, "sites": [["Ag", "1a", 0, 0, 0], ["Au", "1d", 0.5, 0.5, 0.5], ["In", "4i", 0, 0.5, 0.2506]], "relaxed_in": "r²SCAN", "starting_structure": "a calculated one from the Alexandria database"}, "ground_state": {"method": "r²SCAN", "program": "dft", "energy_above_hull_meV_per_atom": 4, "magnetic_order": "none"}, "notes_on_the_results": {"notes": ["The plasma frequency is 7.49 eV in the ab plane and 7.52 along c, with a root mean square of 7.50. On their own k-mesh, these sums have 0.33 states per eV and atom at the Fermi level.", "The resistivity times λ is 11.3 × 10⁻¹⁶ Ω m² in the ab plane and 11.8 along c, with a harmonic mean of 11.5."]}, "run_times": {"this_property": ["r²SCAN single point with band energies, 2 runs (6 atoms, 294 k-points): 11 s (bands at 144 k-points) and 12 s (bands at 60 k-points) on 4 vCPUs (AMD EPYC).", "r²SCAN single point with band energies, 3 runs (6 atoms, 294 k-points): from 8 s (bands at 356 k-points) to 9 s (bands at 320 k-points) on 16 vCPUs (AMD EPYC), summing to 25 s.", "BoltzTraP2, band interpolation and Boltzmann transport, 3 runs (6 atoms, 6 bands): from 13 s (60 irreducible k-points) to 13 s (356 irreducible k-points) on 4 vCPUs (AMD EPYC), summing to 39 s.", "Together these used 11 vCPU-minutes."]}}